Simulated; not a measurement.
{"material": "amorphous Hf₇₃Si₂₇ oxynitride with 48% N", "nominal_atomic_percent": {"Hf": 27.94, "N": 29.63, "O": 32.1, "Si": 10.33}, "how_its_cells_were_made": "The learned potential PET-MAD-S 1.6 cooled 6 melts of about 102 atoms (starting temperature 4300 to 4500 K) at 95 to 99 K/ps, with its pressure corrected to DFT's, to 45% of their starting temperature, and then to 300 K in a few ps. VASP, in r²SCAN+rVV10 without spin, then relaxed each glass's atoms and volume at 0 K. Springs kept the hot anions from pairing. So fast a quench leaves more disorder than a real glass has, and the composition may really crystallise or unmix.", "cell": "Number 1 of 6. One cell's values scatter about the glass's.", "atoms_in_the_cell": {"Hf": 28, "N": 30, "O": 33, "Si": 11}, "structure": {"method": "A learned potential's quench, last relaxed in r²SCAN+rVV10 by our DFT code.", "cubic_cell_side_angstrom": 10.859, "positions_angstrom": {"Hf": [[6.55, 5.46, 1.5], [0.84, 8.42, 1.08], [3.29, 5.83, 3.2], [0.52, 4.65, 5.69], [5.75, 7.26, 6.69], [3.94, 1.06, 5.46], [1.16, 10.05, 7.53], [6.32, 3.95, 4.43], [8.95, 3.37, 2.59], [8.14, 9.67, 7.46], [6.13, 1.82, 7.49], [7.13, 2.92, 10.15], [4.91, 5.0, 8.86], [10.04, 4.57, 10.41], [4.04, 8.13, 1.08], [8.03, 5.22, 7.63], [10.39, 7.53, 6.61], [3.67, 2.76, 2.63], [2.17, 6.79, 9.05], [6.5, 8.13, 9.57], [9.29, 9.71, 3.56], [1.69, 0.86, 0.4], [2.19, 2.06, 8.22], [2.41, 4.19, 10.73], [4.97, 0.57, 0.05], [1.01, 1.66, 4.71], [2.69, 7.24, 6.13], [8.27, 6.64, 4.61]], "N": [[4.81, 9.32, 10.26], [7.76, 5.1, 3.25], [5.87, 1.42, 9.44], [10.73, 0.03, 4.51], [0.03, 3.44, 3.96], [2.75, 8.72, 7.93], [6.59, 8.12, 4.66], [3.93, 6.33, 7.58], [2.6, 0.18, 9.42], [9.97, 7.42, 0.46], [5.07, 6.73, 2.3], [6.77, 0.98, 1.1], [4.69, 9.15, 2.8], [9.56, 5.49, 6.01], [2.32, 4.34, 2.08], [4.23, 7.13, 4.84], [7.28, 2.43, 3.48], [4.88, 4.28, 3.09], [2.59, 10.65, 4.12], [10.62, 3.8, 1.29], [8.71, 9.73, 1.4], [1.01, 5.33, 9.94], [4.79, 1.01, 3.12], [6.59, 3.67, 8.16], [9.14, 3.29, 9.01], [7.16, 7.23, 0.54], [6.24, 9.0, 7.7], [6.46, 6.38, 8.52], [1.27, 8.74, 5.76], [2.38, 8.32, 10.52]], "O": [[9.74, 8.08, 4.81], [4.07, 1.58, 7.4], [1.06, 3.01, 6.64], [3.12, 10.46, 1.37], [8.51, 8.7, 9.35], [10.11, 9.51, 7.24], [8.13, 10.09, 5.49], [3.66, 2.13, 0.65], [8.13, 4.05, 0.77], [5.77, 4.33, 10.77], [5.48, 10.61, 5.59], [8.19, 0.96, 7.75], [1.91, 5.76, 4.71], [3.65, 5.87, 10.34], [8.81, 1.02, 10.24], [0.17, 7.88, 8.79], [1.5, 1.89, 2.4], [5.52, 2.51, 5.63], [2.42, 7.32, 2.07], [1.33, 2.5, 10.12], [8.3, 7.51, 6.86], [1.98, 0.69, 6.46], [2.91, 2.56, 4.54], [9.28, 1.37, 1.99], [1.14, 6.21, 7.1], [9.16, 6.09, 9.15], [0.02, 1.01, 8.36], [0.45, 10.25, 0.46], [0.53, 8.99, 3.01], [8.63, 7.7, 2.82], [7.11, 10.53, 3.42], [6.79, 5.52, 5.86], [3.31, 3.63, 8.9]], "Si": [[5.22, 7.8, 3.65], [9.7, 7.57, 9.66], [1.14, 9.72, 4.37], [8.48, 0.46, 0.92], [0.88, 3.49, 2.44], [6.5, 1.1, 2.81], [3.22, 9.42, 9.43], [6.67, 9.83, 4.85], [8.5, 8.04, 1.24], [3.75, 10.51, 2.91], [9.41, 1.6, 8.77]]}}, "density": {"method": "The volume that VASP's r²SCAN+rVV10 gave after the learned potential's quench.", "known_error": "It was 4% from the measured density (root mean square) in 45 oxide glasses and dense films.", "g_per_cm3": 8.11}, "thermal_conductivity": {"method": "Calculated by the harmonic theory of Allen and Feldman, in r²SCAN+rVV10 without spin, by our plane-wave PAW DFT code. That relaxed the cell's atoms again at its volume, to 0.003 eV/Å, and found its force constants by perturbation theory, at 500 eV and Γ. They were interpolated to 4×4×4 wavevectors, with the long-ranged forces of the Born charges. A mode's diffusivity sums its couplings to the others by the heat flux, and we gave that sum's delta function a Gaussian's standard deviation of 1.3 meV, which is four spacings of the lower half of the modes. The modes have Bose–Einstein statistics, and the structure is frozen at every temperature. Anharmonicity, the long free paths of sound waves, any electrons' heat and a film's interfaces are left out.", "known_error": "It usually reads low, and it failed its check on films. For about 55 bulk oxide glasses at room temperature, it gave a median 0.8 of the measured value, and 0.65 to 1.1 for eight in ten. About a quarter of those were measured as diffusivities, which we multiplied by our own heat capacities. For 19 oxide and nitride films the median was 0.8 too, but that range was 0.5 to 1.6, and it predicted the changes between one laboratory's films no better than assuming none. In–Zn and In–Ga–Zn oxides read 0.45 to 0.75, and no oxide of Hf or Zr could be checked. Other temperatures are nearly unchecked, and the cold values can be much lower still, as Si₃N₄'s was at 100 K.", "at_300_k_w_per_m_k": 0.736, "along_x_y_and_z_at_300_k_w_per_m_k": [0.773, 0.708, 0.728], "by_temperature_w_per_m_k": {"100 K": 0.346, "150 K": 0.48, "200 K": 0.588, "250 K": 0.673, "300 K": 0.736, "400 K": 0.819, "500 K": 0.868, "600 K": 0.898}}, "dielectric_response": {"method": "Perturbation theory in r²SCAN+rVV10 by our DFT code, on a shifted 2×2×2 mesh, with the ions' part from the harmonic modes at Γ. One soft mode can dominate that part in a cell.", "known_error": "These weren't themselves checked against measurements. In 356 oxide cells both constants were a median 2% above those of a method in VASP, whose static constant erred by about 25% against measured oxides. That one was 1.6 to 1.8 times too high for five of nine films with much La or Zr, and only 0.4 to 0.6 of the four highest measured constants, those of Nb₂O₅, SrTa₂O₆, LaLuO₃ and a bismuth borate.", "electronic_dielectric_constant": 5.05, "static_dielectric_constant": 18.1, "mean_born_charges_e": {"Hf": 4.78, "N": -2.98, "O": -2.49, "Si": 3.43}}, "run_times": ["r²SCAN+rVV10 relaxation, perturbation theory with a field and Allen–Feldman sums in our DFT code (102 atoms): 800 s on 16 vCPUs (AMD EPYC)."]}